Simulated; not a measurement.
{"formula": "Mg2Pt2Al", "space_group": "C2/c", "property": "plasma frequency and Fermi velocity", "method": {"name": "r²SCAN", "program": "The DFT code and BoltzTraP2 26.3.1", "known_error": "In our tests on 28 metals, its plasma frequencies missed the measured ones by 13% in the median and were mostly too high, most of all in the magnets Fe and FeSn, at 1.7 and 2.6 times the measured."}, "notes": ["BoltzTraP2 interpolated the bands from 6899 irreducible k-points. The sums over the Fermi surface are at 300 K, without spin–orbit coupling. The plasma frequency is Drude's, unscreened. All electrons are taken to have one mean free path λ, which isn't calculated. Correlations that make electrons heavier are left out."], "values": {"plasma_frequency_eV": 3.81, "rms_fermi_velocity_1e5_m_per_s": 6.55, "resistivity_times_mean_free_path_1e-16_ohm_m2": 24.4, "lowest_plasma_frequency_eV": 3.08, "highest_plasma_frequency_eV": 4.92, "resistivity_times_mean_free_path_along_best_axis_1e-16_ohm_m2": 16.4, "resistivity_times_mean_free_path_along_worst_axis_1e-16_ohm_m2": 33.0}, "structure": {"cell": {"a": 9.633, "b": 5.135, "c": 7.357, "beta": 104.35}, "sites": [["Mg", "8f", 0.1543, 0.144, 0.1525], ["Pt", "8f", 0.1292, 0.358, 0.5053], ["Al", "4e", 0, 0.6433, 0.25]], "relaxed_in": "r²SCAN", "starting_structure": "a calculated one from the Alexandria database"}, "ground_state": {"method": "r²SCAN", "program": "dft", "energy_above_hull_meV_per_atom": 50, "magnetic_order": "none"}, "notes_on_the_results": {"notes": ["The plasma frequency is 4.92 eV along c, 3.15 along b and 3.08 normal to the bc plane, with a root mean square of 3.81. On their own k-mesh, these sums have 0.23 states per eV and atom at the Fermi level.", "The resistivity times λ is 16.4 × 10⁻¹⁶ Ω m² along c, 31.9 along b and 33.0 normal to the bc plane, with a harmonic mean of 24.4."]}, "run_times": {"this_property": ["r²SCAN single point with band energies, 14 runs (10 atoms, 240 k-points): from 9 s (bands at 320 k-points) to 44 s (bands at 1,310 k-points) on 16 vCPUs, summing to 5.1 min.", "BoltzTraP2, band interpolation and Boltzmann transport, 4 runs (10 atoms): from 6 s (5 bands, 349 irreducible k-points) to 42 s (6 bands, 2,620 irreducible k-points) on 4 vCPUs, summing to 70 s.", "BoltzTraP2, band interpolation and Boltzmann transport (10 atoms, 5 bands, 6,899 irreducible k-points): 2.1 min on 32 vCPUs (Intel Xeon).", "Together these used 2.5 vCPU-hours."]}}